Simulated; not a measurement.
{"film": "amorphous In–Ga–Zn oxide (In:Ga:Zn = 2:2:1)", "defect": "one Cl in place of an O", "series": "Cl atoms in place of O in amorphous In–Ga–Zn oxide (In:Ga:Zn = 2:2:1), from site to site", "method": "Plane-wave PAW DFT in our DFT code, at the one k-point (¼, ¼, ¼) and at the film's own fixed lattice. r²SCAN found the structures, with the middle of a smooth cutoff at 330 eV in the searches and then at 540 eV. HSE06, DD-PBE0 and HISS are single points at those structures, at 510 eV. DD-PBE0 has 1/ε∞ = 0.278 of exact exchange, by the film's calculated ε∞, and HISS is a double range-separated hybrid. An even number of electrons was relaxed without spin, and then tested for a lower magnetic state in r²SCAN, but not in the hybrids. \"HSE06, relaxed\" is no single point, but has each structure converged again in HSE06. At each charge DFT relaxed starting structures about the site. Where a first round of those gave a form of the wanted sort, with an even number of electrons, a learned potential proposed more. The lowest form of that sort was taken, which needn't be the lowest in the cell. Where hops were searched, it then settled, step by step, into any lower minimum that it reaches with its charge kept, either over less than 0.2 eV or, if that minimum is no hop away, by a way no higher than its lowest hop. The film wasn't annealed about it. At +1 it's the ion Cl⁻ at the chosen O's site, or within 2.5 Å of it. At −1, r²SCAN searched for a form that traps two further electrons on metals, of which one lies within 4.2 Å of that site or of the ion. Where there is none, or the level (+1/−1) lies over the conduction edge, it's a shallow donor as far as this search shows, and any such trap is at most metastable. Its starts had the ion at or beside its site, so that form and level are for an ion that has had no time to diffuse away. Parting into a neutral vacancy and a distant ion is often lower, and is estimated apart, where both were calculated. That adds the vacancy's formation energy to that of the added ion that is its cell's lowest in r²SCAN, with no interaction or barrier. Charge 0 wasn't searched, since all three traps of one electron that we tested gave it to the band in a larger cell. A formation energy has the Fermi level at the same method's conduction edge, counts Cl from ½Cl₂ and O from ½O₂ at rest, and has Kumagai and Oba's correction for a charge's images. A level (q/q′) is the Fermi level at which those charges' lowest forms tie. Unless they say otherwise, levels are counted from the same method's conduction edge in the perfect cell, with its atoms at rest, so a positive one is in the band. The valence edge is that cell's highest filled level, and a level under it means that the holes would rather be in the band. Two charges' forms may lie at different places, and what is calculated from both then includes the energy of that move. The edges are from a 2×2×2 mesh through Γ. Electrons that spread over more than a quarter of the atoms are the band's, and give no value. Atoms' charges and spins, lengths and harmonic wavenumbers are r²SCAN's, the last with all but the defect's own atoms held. A free energy adds the ideal gases, those atoms' modes and an O₂'s spin states, less the chosen O's three modes for each O of the film that those atoms include or replace, and no other change in the film's vibrations or edges. To see whether the glass itself had relaxed, each of r²SCAN's forms was undone and relaxed, which can miss a gain. A form one hop away wasn't, and may include one. It's the end of a hop that was recorded, and others may end lower. In, Ga and Zn count as bonded to O, F or N within 2.65, 2.35 and 2.5 Å, and to Cl within 0.35 more. Two anions are bonded within 2.1 Å, or 2.3 with Cl. A metal's count of O leaves out an added O₂. Its bond to O is broken or made if it passes that length by 0.15 Å on both sides. Coordinates are in Å from the middle of the defect's anions, or from the O that has most of a lone hole, as are a form's distances to the chosen site and to other forms. The film's change leaves out any atom that is added or taken out, with its bonds.", "film's_making": "The film is modelled by 8 cubic, periodic and stoichiometric cells of 168 atoms, with no surface and no hydrogen of their own. A learned potential cooled each from a melt, at 10 K/ps from 1,900 to 700 K, at no pressure. r²SCAN relaxed the cells to zero pressure, though a cube keeps a shear stress of about 1 GPa, and aged them: it put a vacancy (neutral, and +2) or a proton at each O, or a hydride beside each metal atom, relaxed, undid that and relaxed again, and kept any form that was over 0.04 eV lower with no O–O or metal–metal bond. A wider search can still find lower ones. A sputtered or ALD film isn't made so, and its structure may differ.", "known_errors": "At 30 sites of ten such defects in three compositions, r²SCAN's search was repeated with up to twice the starts and other random shakes. Of their 55 forms, 51 kept their energy within 0.05 eV. The other four differed by 0.3 to 0.5 eV (20 to 35% of r²SCAN's mean gap), two each way, so a search can miss a lower form. The two that fell were among the five traps beside F or Cl, so the level (+1/−1) may well be too high, there by 0.15 eV. In cells four times as large, relaxed again in r²SCAN at the lower cutoff and with no new search, 55 formation energies moved by 0.13 eV, and 39 levels by 0.12 (root mean squares; both about 9% of that gap). Those of charged added O, of two holes and of two trapped electrons moved by up to 0.5. At the same structures, 16 r²SCAN levels differed in VASP by 0.04 eV, and 47 formation energies by 0.08 (root mean squares; 3 and 6% of that gap). At 15 sites this defect's formation energy at +1 was higher there, by 0.13 eV (9%) on average, for a reason that we haven't traced. From each method's conduction edge, 27 two-electron levels of added O, and of N, F or Cl in an O's place, lay on average 0.60 eV higher in r²SCAN than in the RPA with G₀W₀'s edge, and 0.42 higher in HSE06 (20 and 14% of G₀W₀'s gap). DD-PBE0's and HISS's differed from the RPA's by 2 and 4% of it (root mean squares).", "lab_check": "No energy or level of this defect in an amorphous film was compared with a measurement, so those and their trends with composition are unchecked. In crystals, the enthalpies of making ZnCl₂, GaCl₃ and InCl₃ from their metals' oxides and Cl₂, with O₂ given off, were compared with measured ones, at 298 K and with r²SCAN's harmonic modes. HSE06's were 0.06 eV off for each Cl (a root mean square; 25% of these small enthalpies), within our bar of 0.2 eV, r²SCAN's 28%, DD-PBE0's 24% and HISS's 9%. HSE06's changes between metals were off by 12% of the measured changes, within our bar of 50%. None has dispersion, which would lower these open crystals, so errors may cancel there. HSE06's gap of amorphous InGaZnO₄ is 21% under measured ones, and DD-PBE0's and HISS's are 8 to 9% over.", "cell": {"atoms": "In28 Ga28 Zn14 O98", "side_Å": 12.85, "film's_density_g/cm³": 5.88}, "site": "cell 7, site 144 (In4), an O that was chosen at random, apart from its cell's others, though its defect then led to a lower form of the cell", "that_O_in_the_perfect_film": {"its_metals_(and_how_many_O_each_has)": "In at 2.21 Å (5 O), In at 2.23 Å (6 O), In at 2.29 Å (5 O), In at 2.44 Å (6 O)", "Bader_charge_e": -1.3, "electron's_potential_energy_over_the_mean_at_O_eV": -0.24, "atoms_within_3.5_Å_of_it_xyz": "O 0.00 0.00 0.00; In -1.35 0.82 1.55; In 1.58 -1.52 0.44; In 1.49 1.72 -0.21; In -0.67 -1.19 -2.03; O 2.84 0.11 -0.46; O 1.46 -1.93 -1.80; O 0.41 2.46 -1.72; O -0.01 -2.66 1.57; O -2.79 1.50 -0.07; O -2.50 -0.92 1.74; O -1.60 -2.62 -0.85; O -0.07 0.43 3.16; Ga -1.79 -2.48 0.98; O 1.80 2.17 1.75; O -2.09 0.73 -2.52; In -1.60 2.58 -1.49; O 2.07 -1.02 2.48"}, "cell's_gap_eV": {"r²SCAN": 1.22, "HSE06": 2.34, "DD-PBE0": 3.31, "HISS": 3.28, "HSE06, relaxed": 2.4}, "calculated_static_permittivity_in_the_correction": 12.5, "charges": [{"charge": "+1", "starting_structures": "26", "it_is": "a chloride ion", "its_anions": [{"atom": "Cl", "its_metals_(and_how_many_O_each_has)": "In at 2.71 Å (5 O), In at 2.77 Å (4 O), In at 2.86 Å (5 O)", "Bader_charge_e": -0.7}], "from_the_chosen_site_Å": 0.5, "film's_change": {"furthest_move": "In by 1.28 Å", "move_over_0.5_Å": "1 In and 1 O", "bonds_broken": "1 In–O", "bonds_made": "2 In–O"}, "atoms_within_3.5_Å_xyz": "Cl 0.00 0.00 0.00; In 2.09 -1.70 0.28; In 1.98 1.92 -0.31; In -0.39 -1.53 -2.39; In -1.56 0.66 2.49; Ga -1.42 -2.55 0.86; O 0.83 2.27 -1.89; In -1.21 2.31 -1.68; O 0.39 -2.75 1.39; O -2.30 -1.12 1.78; O 0.39 0.41 3.11; O 3.10 0.09 -0.62; O -1.66 0.44 -2.73; O -1.21 -2.83 -0.99; O -2.80 1.56 -0.55; O 1.85 -2.07 -1.91", "its_own_atoms'_wavenumbers_cm⁻¹": [205, 188, 148], "formation_energy_eV": {"r²SCAN": 0.95, "HSE06": 1.16, "DD-PBE0": 1.52, "HISS": 1.45, "HSE06, relaxed": 1.21}, "of_which_the_images'_correction_in_r²SCAN_eV": 0.06, "to_add_for_a_free_energy_eV": {"against": "1 bar of Cl₂ and 0.2 bar of O₂", "100 °C": -0.03}}, {"charge": "−1", "starting_structures": "49, of which 30 shared their charge with a band, or had no bond to hold it and 1 trapped their charge on other atoms", "it_is": "a chloride ion, with two electrons trapped near it", "its_anions": [{"atom": "Cl", "its_metals_(and_how_many_O_each_has)": "In at 2.62 Å (4 O), In at 2.68 Å (5 O), In at 2.80 Å (4 O)", "Bader_charge_e": -0.7}], "trapped_electrons": {"of_the_highest_filled_level": "In with 4 O has 23% (and gains 0.70 e), In with 4 O has 14% (and gains 0.37 e)", "closest_of_those_metals": "In–In at 2.91 Å, against 3.36 in the perfect film"}, "from_the_chosen_site_Å": 1.27, "film's_change": {"furthest_move": "In by 1.34 Å", "move_over_0.5_Å": "5 In and 2 O", "bonds_broken": "4 In–O", "bonds_made": "3 In–O"}, "atoms_within_3.5_Å_xyz": "Cl 0.00 0.00 0.00; In -1.06 0.00 2.39; In -0.83 1.83 -1.78; In 2.42 1.32 -0.47; O 1.26 1.74 -2.04; O -1.84 -1.78 1.66; O 0.91 -0.26 3.00; O -1.07 2.04 2.24; Zn -2.16 2.36 0.71; O -1.48 0.23 -2.93; O -2.89 1.38 -0.82; In 2.37 -2.34 -0.02; Ga -1.01 -3.22 0.72; In 0.65 -2.45 -2.36", "its_own_atoms'_wavenumbers_cm⁻¹": [247, 154, 136], "trapped_electrons'_Kohn–Sham_level_from_the_conduction_edge_eV": {"r²SCAN": -0.09, "HSE06": -0.62, "DD-PBE0": -1.46, "HISS": -1.08, "HSE06, relaxed": -0.72}, "formation_energy_eV": {"r²SCAN": 2.63, "HSE06": 2.43, "DD-PBE0": 2.01, "HISS": 2.15, "HSE06, relaxed": 2.38}, "of_which_the_images'_correction_in_r²SCAN_eV": 0.13, "to_add_for_a_free_energy_eV": {"against": "1 bar of Cl₂ and 0.2 bar of O₂"}}], "between_the_charges'_forms_in_r²SCAN_Å": {"+1 and −1": 0.8}, "levels_from_the_conduction_edge_eV": {"(+1/−1)": {"r²SCAN": 0.84, "HSE06": 0.64, "DD-PBE0": 0.24, "HISS": 0.35, "HSE06, relaxed": 0.58}}, "stablest_of_these_charges_at_the_conduction_edge,_before_any_hop": {"r²SCAN": "+1", "HSE06": "+1", "DD-PBE0": "+1", "HISS": "+1", "HSE06, relaxed": "+1"}, "those_methods_agree_on_it": true, "notes": ["Adding this defect and undoing it lowered the cell by 0.13 eV in r²SCAN, so the search began again from the lower cell, in which the chosen O may have moved, and all values are counted from that.", "At charge −1, in r²SCAN, the highest filled level lies over the conduction edge or within 0.3 eV of it, so in a larger cell the band may take its electrons.", "In r²SCAN, HSE06, DD-PBE0, HISS and relaxed HSE06 it's a shallow donor here, unless the ion can leave its site behind, and this form at −1 is at most metastable."], "note_on_the_runs": "A run of rough relaxations has up to four, with the time of all and the steps of the longest.", "run_times": ["rough r²SCAN relaxations of a search, in our DFT code, 73 runs (168 atoms): 72 to 2,914 s each on 4 vCPUs (AMD EPYC, Intel Xeon).", "relaxations with a learned potential, and not DFT, 2 runs (168 atoms): 6 to 8 s each on one shared H100.", "r²SCAN relaxation and single point, in our DFT code, 3 runs (168 atoms): 244 to 510 s each on 8 vCPUs (Intel Xeon).", "single points in HSE06, DD-PBE0, HISS, with the search for lower states, in our DFT code, 3 runs (168 atoms): 52 to 72 s each on one H100.", "HSE06 relaxation and single point, in our DFT code, 3 runs (168 atoms): 28 to 40 s each on one H100.", "r²SCAN force constants by finite differences, in our DFT code, 3 runs (168 atoms): 160 to 209 s each on 8 vCPUs (AMD EPYC).", "the molecule Cl₂ in each method, with its modes, in our DFT code (2 atoms): 482 s on 8 vCPUs (Intel Xeon).", "the molecule O₂ in each method, in our DFT code (2 atoms): 53 s on one H100.", "rough r²SCAN relaxations of a search, in our DFT code (168 atoms): 57 s on 8 vCPUs (AMD EPYC).", "single points in r²SCAN, HSE06, DD-PBE0, HISS, with the search for lower states, in our DFT code (168 atoms): 145 s on one H100.", "single points in HSE06, with the search for lower states, in our DFT code (168 atoms): 42 s on one H100.", "r²SCAN relaxation and single point, in our DFT code (168 atoms): 15 s on one H200."]}